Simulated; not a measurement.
{"formula": "K3ScTe3", "space_group": "C2/m", "property": "refractive index and optical absorption", "method": {"name": "r²SCAN+rVV10 by independent particles, moved to HSE06's gap, without excitons, local fields, phonons or spin–orbit coupling", "program": "dft", "known_error": "In our tests on 54 crystals with direct gaps over 1.2 eV, it missed the refractive index measured below the gap by 3% on average, while Abbe numbers were about a quarter too high, and absorption near the edge was often only half the measured."}, "notes": ["If p, d or f levels of Te form a band edge, spin–orbit coupling mixes them, which can brighten a weak or forbidden transition, though not one that parity forbids, and can shrink the spread between polarisations.", "The onsets share the error of HSE06's gap. In our tests on 150 semiconductors to which it gave 1 to 4 eV, HSE06 missed the measured gap by 0.3 eV on average, and was up to about 1 eV too narrow in ionic ones.", "Coordinates of k are in the reciprocal axes of the conventional cell.", "The remaining notes are on the crystal's structure and ground state.", "The gap in r²SCAN+rVV10 is typically 20 to 30% too narrow, by our tests."], "caution": "Some of these results are doubtful; see the notes after them.", "structure": {"cell": {"a": 9.55, "b": 14.431, "c": 8.451, "beta": 100.15}, "sites": [["K", "4g", 0, 0.1726, 0], ["K", "4h", 0, 0.2438, 0.5], ["K", "4i", 0.3963, 0, 0.1363], ["Sc", "4i", 0.1749, 0, 0.646], ["Te", "4i", 0.109, 0, 0.3074], ["Te", "8j", 0.1941, 0.3445, 0.2199]], "relaxed_in": "r²SCAN+rVV10", "starting_structure": "a calculated one from the Alexandria database"}, "values": {"refractive_index_at_long_wavelengths": 2.07, "electronic_permittivity": 4.26, "refractive_index_at_589_nm": 2.22, "refractive_index_at_589_nm_by_polarisation": {"at 32° from c": 2.12, "along b": 2.25, "at 42° from a": 2.27}, "birefringence_at_long_wavelengths": 0.106, "birefringence_at_589_nm": 0.15, "abbe_number": null, "onset_of_direct_absorption_at_1_per_μm_eV": 3.14, "onset_above_band_gap_eV": 0.55, "onset_of_direct_absorption_at_10_per_μm_eV": 3.4, "direct_absorption_at_589_nm_per_μm": 0, "efficiency_of_an_ideal_solar_cell_0.5_μm_thick_by_direct_absorption_percent": 3.6}, "ground_state": {"method": "r²SCAN+rVV10", "program": "dft", "energy_above_hull_meV_per_atom": 38, "magnetic_order": "none"}, "notes_on_the_results": {"notes": ["Every transition is moved up by 0.57 eV, which makes the least direct gap 2.59 eV, as in HSE06. That is also its band gap.", "The transition across r²SCAN+rVV10's least direct gap, at the zone-boundary point k = (0, 1, 0.5), is forbidden or nearly so: its Kane energy 2|p|²/m is under 0.01 eV. The first transition at that point whose mean Kane energy is 1 eV or more lies 1.10 eV higher.", "Direct absorption that is under 1 per μm, but can still matter in a thick piece, begins at the least direct gap of 2.59 eV.", "Some polarisation reaches 1 per μm at 3.07 eV, and at 3.28 eV all of them do, a spread of 0.21 eV. The first polarisation lies at 35° from c and the last along b, 90° apart.", "Up to 10 eV, the mean ε₂, smoothed by 0.1 eV, has peaks of 6.5 at 3.9 eV, 4.5 at 4.9 eV and 5.4 at 6.1 eV.", "The mean index rises by 0.1430 from 656 to 486 nm, for an Abbe number of 8.5, which doesn't count, since the crystal absorbs at or near those wavelengths.", "Sunlight (AM1.5G) offers 5.2 mA/cm² above the band gap of 2.59 eV, of which a film 500 nm thick on a mirror, with no reflection at its front, absorbs 1.7. With only the radiative loss of a perfect absorber with that gap, a film's efficiency would be 3.6%.", "Spin–orbit coupling, which is left out, narrows the least direct gap by 0.08 eV, and may move the onsets by as much."]}, "run_times": {"this_property": ["HSE06 single point with band energies (14 atoms, 3×3×3 k-mesh, bands at 5 k-points): 24 s on 32 vCPUs (AMD EPYC).", "r²SCAN+rVV10 single point with independent-particle optics (14 atoms, 30 k-points, 192 bands, k·p interpolation between the k-points): 81 s on 4 vCPUs (Intel Xeon).", "r²SCAN+rVV10 single point with independent-particle optics (14 atoms, 30 k-points, 1 k-point for the optics, 41 empty bands): 42 s on 4 vCPUs (Intel Xeon).", "Together these used 21 vCPU-minutes."]}}